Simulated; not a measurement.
{"formula": "TlCl", "space_group": "Pm-3m", "property": "the optical frequencies, with the atoms that move in each", "method": {"name": "lattice dynamics at Γ, starting from the crystal as relaxed in vdW-DF3-opt2", "program": "VASP 6.6.1", "run_in": "vdW-DF3-opt2", "as_run": ["VASP calculated the vibrations at Γ from displacements in vdW-DF3-opt2, for the relaxed crystal."], "in_general": "The harmonic frequencies at the zone centre of the primitive cell are calculated in the ground state's own method and magnetic order, for a metal or an insulator. They leave out the longitudinal shift, anharmonicity and the rest of the zone, so they can't show that a crystal is stable. Against 15 or more crystals' measurements, r²SCAN's and HSE06's highest frequency was typically 2 or 3% off, more if soft. Our DFT code gives the force constants, or VASP the forces on displaced atoms, from which our own scripts take them. The scripts impose the crystal's symmetry and the acoustic sum rule, and find the modes."}, "notes": ["VASP calculated the vibrations at Γ from displacements in vdW-DF3-opt2, for the relaxed crystal."], "values": {"lowest_optical_vibration_at_Γ_in_cm⁻¹": 59, "highest_vibration_at_Γ_without_the_longitudinal_shift_in_cm⁻¹": 59}, "structure": {"cell": {"a": 3.808}, "sites": [["Tl", "1a", 0, 0, 0], ["Cl", "1b", 0.5, 0.5, 0.5]], "relaxed_in": "vdW-DF3-opt2", "starting_structure": "a measured one from the Crystallography Open Database"}, "notes_on_the_results": {"notes": ["Optical vibrations at Γ in cm⁻¹: 59 (×3). Its kinetic energy is 85% Cl and 15% Tl. In a polar crystal these are the transverse frequencies.", "Each element's frequency in cm⁻¹, if one of its atoms moved in every primitive cell, all in step, with the other atoms held, as a root mean square over sites and directions: Tl 23 and Cl 54. That leaves out the forces between an atom and its own copies, the nearest 3.8 Å away, so an atom that moved alone could be far faster. The root mean square of all the frequencies at Γ, with the three acoustic ones as zero, is 41 cm⁻¹."]}, "run_times": {"this_calculation": ["VASP, vdW-DF3-opt2 forces in one displaced cell for Γ phonons, 2 runs (2 atoms, 256 k-points): 25 to 26 s each on 16 vCPUs (Intel Xeon)."]}}